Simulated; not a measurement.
{"formula": "EuTiO3", "space_group": "Pm-3m", "property": "relaxed structure and ground state", "method": {"name": "BEEF-vdW", "program": "VASP 6.6.1", "in_general": "The crystal is relaxed with density functional theory in VASP, a plane-wave PAW code, using BEEF-vdW, a nonlocal van der Waals functional that was trained on molecules, solids and surfaces, with spin. DFT starts from a learned potential's guess (PET-MAD or PET-OMat) where that lies near the starting structure, and from the starting structure too where the guess goes far. A few collinear magnetic orders are tried wherever a moment survives, and the relaxation keeps the starting symmetry unless such an order lowers it. All this is at 0 K, for perfectly ordered crystals, without zero-point energy, spin–orbit coupling or a Hubbard U. VASP gives the energies, forces and stresses, and our own optimiser moves the atoms and the cell, with the stress corrected for the finite cutoff.", "caveats": ["The ground state's runs didn't search the filling of the open d or f shell, so a state of lower energy, perhaps with a gap, may have been missed."]}, "notes": ["Eu's 4f electrons are in the valence. Functionals often place such levels poorly, and we haven't tested BEEF-vdW on them."], "caution": "Some of these results are doubtful; see the notes after them.", "values": {"volume_Å3_per_atom": 12.26, "density_g_per_cm3": 6.71, "formation_energy_eV_per_atom": -3.162, "band_gap_eV": 0.0, "magnetic_order": "ferromagnetic", "net_spin_moment_μB_per_formula_unit": 6.96, "largest_atomic_spin_moment_μB": 6.7}, "structure": {"cell": {"a": 3.943}, "sites": [["Eu", "1a", 0, 0, 0], ["Ti", "1b", 0.5, 0.5, 0.5], ["O", "3c", 0, 0.5, 0.5]], "relaxed_in": "BEEF-vdW", "starting_structure": "a measured one from the Crystallography Open Database", "before_relaxation": {"space_group": "Pm-3m", "cell": {"a": 3.905}, "sites": [["Eu", "1a", 0, 0, 0], ["Ti", "1b", 0.5, 0.5, 0.5], ["O", "3c", 0, 0.5, 0.5]]}}, "measured": ["Measured at an unlisted temperature: a = 3.905 Å (Brous et al., Acta Crystallographica 6, 67, 1953; COD 2310755). The relaxed volume is 3.0% larger."], "notes_on_the_results": {"notes": ["Relaxed EuTiO₃: space group Pm-3m, 5 atoms in the primitive cell, 12.26 Å³ per atom, 6.71 g/cm³", "Neighbours: Eu has 12 O at 2.79 Å [EuO₁₂ cuboctahedron]. Ti has 6 O at 1.97 Å [TiO₆ octahedron]. O has 2 Ti at 1.97 Å (180° apart) and 4 Eu at 2.79 Å. The shortest Eu–Ti distance is 3.41 Å, Eu–Eu 3.94 Å and Ti–Ti 3.94 Å.", "Formation energy: −3.162 eV per atom, from distorted bcc Eu (space group Cmme, antiferromagnetic in BEEF-vdW), hcp Ti (space group P6_3/mmc) and O₂ molecules.", "Magnetism: undecided, since the lowest states are too close to rank with confidence. One has opposed spins and no net moment, and the results here are for another, which is ferromagnetic, with a net moment of 6.96 μB per formula unit (μ₀M = 1.322 T). The pairs that O bridges at over 140° are Eu–O–Eu at 5.58 Å (180°). The moments within atomic spheres, whose radii are about 0.4 of each atom's shortest bond and so grow with it, are Eu 6.70, Ti 0.11 μB.", "No state is clearly lower than this one, of those found from 16 collinear starts. On the structure relaxed from parallel spins, rougher runs with fewer k-points give the states these energies in meV per Eu, by the share of Eu–Eu pairs that are opposed: all at 3.94 Å and none at 5.58 Å, −3.9; parallel, 0; 2/3 at 3.94 Å and 2/3 at 5.58 Å, +4.3; 1/3 at 3.94 Å and 2/3 at 5.58 Å, +4.8. With the full k-points, and relaxed only where that promised a gain, the best other state lies 2.4 meV per Eu lower. That is within these runs' error, and here parallel spins are shown.", "Band gap (BEEF-vdW): none, so it is a metal. The density of states at the Fermi level, averaged over about 0.1 eV, is 0.60 per eV per atom. Its spin polarisation is 72%, in favour of the majority spin. It isn't a half-metal: the minority spin has a gap of 2.32 eV, but the Fermi level lies 0.15 eV above it."]}, "run_times": {"this_calculation": ["VASP, BEEF-vdW single point, 17 runs (spin-polarised): from 23 s (5 atoms, 256 k-points, light settings) to 2.5 min (10 atoms, 128 k-points, light settings) on 16 vCPUs, summing to 14 min.", "VASP, BEEF-vdW single point, 3 runs (20 atoms, 64 k-points, spin-polarised, light settings): 2.9 to 5.2 min each on 32 vCPUs, summing to 13 min.", "The learned potential PET-OMat, finite-difference Hessian to precondition DFT's relaxation (5 atoms): 10 s on 4 vCPUs (Intel Xeon).", "VASP, BEEF-vdW relaxation (5 atoms, 500 k-points, spin-polarised, 3 steps): 88 s on 16 vCPUs (Intel Xeon).", "VASP, BEEF-vdW single point with band energies (5 atoms, 686 k-points, bands at 116 k-points, spin-polarised): 99 s on 16 vCPUs (Intel Xeon).", "Together these used 11 vCPU-hours."]}}